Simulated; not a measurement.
{"formula": "SrH2", "space_group": "Pnma", "property": "phonon spectrum", "method": {"name": "harmonic phonons by finite displacements in r²SCAN", "program": "The DFT code for the forces and phonopy 4.13 for the interpolation, with our own scripts for the force constants and sums", "known_error": "In our tests of r²SCAN on insulators without moments, the highest optical frequency at Γ, without any longitudinal shift, was typically 1.3% from the measured one (91 crystals) and the entropy at 298 K 1.2% (62), with nine in ten within about 6 and 4%, but one soft polar mode was 30% too low."}, "notes": ["The force constants are from frozen waves at 9 distinct wavevectors, on a superlattice that is at least 14 Å across.", "The LO–TO splitting is from Born charges and ε∞ found by perturbation theory with r²SCAN.", "The optical frequencies at Γ are without the shift of the longitudinal modes.", "The sums over the modes are given whether or not the crystal survives to each temperature, and leave out anharmonicity and thermal expansion.", "An instability between the calculated wavevectors could be missed, as could a weak one to a uniform strain.", "The Debye temperature is that of a Debye spectrum with the same mean frequency, and can lie far from the usual one, which rests on the sound waves.", "The dispersion's lines are in the reciprocal axes of the conventional cell, and run from Γ up to the wave that doubles the primitive cell. A point with * is interpolated, which is least sure for the lowest branches, and can make a real mode imaginary. At ζ = 0 the longitudinal modes have their shift for that direction.", "Wavevectors q are in the reciprocal axes of the conventional cell.", "The remaining notes are on the crystal's structure and ground state.", "The gap in r²SCAN is typically 20 to 30% too narrow, by our tests."], "values": {"has_imaginary_modes": false, "highest_frequency_cm-1": 1118, "optical_frequencies_at_gamma_cm-1": [78, 91, 97, 112, 120, 126, 148, 152, 172, 549, 556, 571, 594, 623, 627, 649, 663, 689, 690, 711, 823, 823, 888, 888, 908, 930, 945, 952, 956, 960, 990, 1036, 1081], "highest_longitudinal_frequency_at_gamma_cm-1": 1118, "frequencies_at_zone_boundary_cm-1": {"q = (0, 0, 1/2)": [54, 54, 66, 66, 102, 102, 103, 103, 130, 130, 162, 162, 581, 581, 582, 582, 644, 644, 670, 670, 696, 696, 829, 829, 860, 860, 895, 895, 910, 910, 953, 953, 1017, 1017, 1102, 1102], "q = (1/2, 0, 0)": [65, 65, 67, 67, 95, 95, 97, 97, 120, 120, 169, 169, 566, 566, 579, 579, 638, 638, 658, 658, 685, 685, 827, 827, 894, 894, 906, 906, 958, 958, 964, 964, 981, 981, 1071, 1071], "q = (1/2, 0, 1/2)": [78, 78, 80, 80, 87, 87, 100, 100, 142, 142, 142, 142, 579, 579, 584, 584, 634, 634, 642, 642, 702, 702, 819, 819, 890, 890, 901, 901, 910, 910, 955, 955, 1030, 1030, 1080, 1080], "q = (1/2, 1/2, 0)": [87, 87, 87, 87, 127, 127, 127, 127, 156, 156, 156, 156, 580, 580, 580, 580, 636, 636, 636, 636, 712, 712, 712, 712, 865, 865, 865, 865, 958, 958, 958, 958, 1039, 1039, 1039, 1039], "q = (0, 1/2, 1/2)": [88, 88, 97, 97, 118, 118, 133, 133, 141, 141, 174, 174, 569, 569, 577, 577, 604, 604, 706, 706, 724, 724, 741, 741, 841, 841, 859, 859, 938, 938, 978, 978, 1032, 1032, 1035, 1035], "q = (1/2, 1/2, 1/2)": [95, 95, 95, 95, 111, 111, 111, 111, 164, 164, 164, 164, 578, 578, 578, 578, 630, 630, 630, 630, 712, 712, 712, 712, 870, 870, 870, 870, 959, 959, 959, 959, 1039, 1039, 1039, 1039], "q = (0, 1/2, 0)": [96, 96, 101, 101, 113, 113, 128, 128, 150, 150, 162, 162, 574, 574, 587, 587, 634, 634, 679, 679, 706, 706, 742, 742, 843, 843, 858, 858, 945, 945, 983, 983, 1025, 1025, 1034, 1034]}, "dispersion_cm-1": {"(ζ, 0, 0)": {"ζ = 0": [0, 0, 0, 78, 91, 97, 112, 120, 126, 148, 154, 172, 549, 571, 594, 601, 623, 627, 663, 689, 690, 711, 796, 823, 888, 888, 908, 930, 945, 952, 956, 960, 990, 997, 1036, 1086], "ζ = 1/4*": [36, 38, 59, 81, 88, 89, 105, 108, 115, 154, 163, 163, 552, 574, 588, 589, 626, 636, 654, 681, 685, 697, 808, 830, 890, 893, 903, 921, 951, 958, 959, 960, 982, 992, 1050, 1083], "ζ = 1/2": [65, 65, 67, 67, 95, 95, 97, 97, 120, 120, 169, 169, 566, 566, 579, 579, 638, 638, 658, 658, 685, 685, 827, 827, 894, 894, 906, 906, 958, 958, 964, 964, 981, 981, 1071, 1071]}, "(0, ζ, 0)": {"ζ = 0": [0, 0, 0, 78, 91, 97, 112, 120, 126, 148, 152, 172, 549, 556, 594, 623, 627, 649, 663, 689, 690, 711, 804, 823, 823, 888, 888, 908, 945, 952, 956, 960, 990, 1036, 1065, 1081], "ζ = 1/4*": [56, 59, 85, 106, 113, 114, 123, 128, 134, 138, 149, 162, 551, 567, 587, 615, 624, 625, 689, 692, 695, 728, 749, 780, 827, 860, 873, 888, 935, 961, 968, 971, 1025, 1025, 1047, 1051], "ζ = 1/2": [96, 96, 101, 101, 113, 113, 128, 128, 150, 150, 162, 162, 574, 574, 587, 587, 634, 634, 679, 679, 706, 706, 742, 742, 843, 843, 858, 858, 945, 945, 983, 983, 1025, 1025, 1034, 1034]}, "(0, 0, ζ)": {"ζ = 0": [0, 0, 0, 78, 91, 97, 112, 121, 126, 148, 152, 172, 556, 571, 594, 623, 627, 649, 663, 675, 689, 690, 823, 823, 829, 888, 888, 908, 930, 945, 953, 956, 960, 1036, 1081, 1118], "ζ = 1/4*": [29, 34, 54, 72, 95, 98, 108, 109, 135, 145, 147, 170, 563, 573, 591, 610, 629, 655, 658, 682, 688, 693, 825, 829, 832, 889, 895, 903, 906, 924, 947, 958, 993, 1030, 1089, 1114], "ζ = 1/2": [54, 54, 66, 66, 102, 102, 103, 103, 130, 130, 162, 162, 581, 581, 582, 582, 644, 644, 670, 670, 696, 696, 829, 829, 860, 860, 895, 895, 910, 910, 953, 953, 1017, 1017, 1102, 1102]}}, "density_of_states": {"bin_width_cm-1": 100, "percent_of_modes": [12, 21, 0, 0, 0, 10, 12, 9, 11, 12, 11, 0]}, "mean_frequency_cm-1": 575, "mean_frequency_by_element_cm-1": {"Sr": 119, "H": 802}, "debye_temperature_of_the_mean_frequency_K": 1102, "widest_gap_cm-1": 375, "branch_groups": [{"branches": 12, "range_cm-1": [0, 174], "kinetic_energy_percent": {"Sr": 99}}, {"branches": 24, "range_cm-1": [549, 1118], "kinetic_energy_percent": {"H": 100}}], "zero_point_energy_meV_per_atom": 106.8, "vibrational_free_energy_meV_per_atom": {"50 K": 107, "100 K": 105, "200 K": 96, "298 K": 82, "600 K": 13, "1000 K": -128}, "vibrational_entropy_J_per_K_mol_atoms": {"50 K": 1.8, "100 K": 5.5, "200 K": 11.1, "298 K": 15.9, "600 K": 28.0, "1000 K": 39.2}, "isochoric_heat_capacity_J_per_K_mol_atoms": {"50 K": 3.8, "100 K": 6.7, "200 K": 10.0, "298 K": 13.8, "600 K": 20.5, "1000 K": 23.1}, "isochoric_specific_heat_at_298_K_J_per_g_K": 0.461, "mean_on_site_force_constant_N_per_m": {"Sr": 97, "H": 40}, "rms_displacement_along_one_axis_at_298_K_Å": {"Sr": 0.097, "H": 0.167}, "rms_displacement_along_one_axis_at_0_K_Å": {"Sr": 0.043, "H": 0.15}, "rms_displacement_by_axis_at_298_K_Å": {"Sr": {"a": 0.097, "b": 0.095, "c": 0.097}, "H": {"a": 0.168, "b": 0.167, "c": 0.165}}}, "measured": ["Measured: heat capacity 9.61 cal/(mol K) (298.15 K).", "Measured: standard entropy 54 J/(mol K) (298 K).", "Measured: standard entropy 11.9 cal/(mol K) (298.15 K).", "Measured: standard entropy 18 J/(K·mol of atoms) (298 K)."], "structure": {"cell": {"a": 6.347, "b": 3.842, "c": 7.301}, "sites": [["Sr", "4c", 0.2393, 0.25, 0.1119], ["H", "4c", 0.3551, 0.25, 0.4281], ["H", "4c", 0.473, 0.25, 0.8224]], "relaxed_in": "r²SCAN", "starting_structure": "a measured one, of the deuterated compound, from the Crystallography Open Database"}, "ground_state": {"method": "r²SCAN", "program": "dft", "energy_above_hull_meV_per_atom": 0, "magnetic_order": "none"}, "notes_on_the_results": {"notes": ["The zone's boundary is listed only where a wave doubles the cell. The softest mode there has 98% of its kinetic energy on Sr, and moves the atoms mostly along b. Sr moves furthest."]}, "run_times": {"this_property": ["r²SCAN single point, 51 runs: from 9 s (12 atoms, 64 k-points) to 23 s (24 atoms, 32 k-points) on 4 vCPUs (AMD EPYC), summing to 14 min.", "r²SCAN single point, 18 runs (48 atoms, 16 k-points): 10 to 18 s each on 16 vCPUs, summing to 4.0 min.", "r²SCAN DFPT permittivity and Born charges with their ground state (12 atoms, 54 k-points, further k-points of its own for the field's response): 6 s on 16 vCPUs (AMD EPYC).", "phonopy, phonon spectrum and thermal properties from given force constants (12 atoms): 5 s on 4 vCPUs (Intel Xeon).", "phonopy, phonon density of states from given force constants (12 atoms): 4 s on 4 vCPUs (Intel Xeon).", "phonopy, phonon dispersion from given force constants (12 atoms): 2 s on 4 vCPUs (Intel Xeon).", "Together these used 2.0 vCPU-hours."]}}